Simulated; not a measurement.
{"formula": "AgCo(SO4)2", "space_group": "C2/m", "property": "band gap", "method": {"name": "HSE06, without phonons or spin–orbit coupling", "program": "dft", "known_error": "In our tests on 44 magnetic insulators of 3d metals, HSE06 missed the measured gap, mostly an edge of absorption, by 0.7 eV on average, and was usually too wide."}, "notes": ["Those differ slightly, which adds to the error of any difference between the runs, and can by itself fail a check.", "Whether the gap is direct is judged in the zone of the magnetic cell, which is twice as large as the crystal's primitive cell and folds its bands.", "HSE06 can hold up moments and open a false gap in a compound that is really a metal, as many with one d electron or a mixed valence are.", "The remaining notes are on the crystal's structure and ground state.", "r²SCAN+U can choose the wrong magnetic order, or give one to a crystal that really has none."], "caution": "The crystal's structure or ground state is in some doubt; see the notes after the results.", "structure": {"cell": {"a": 8.078, "b": 5.28, "c": 6.908, "beta": 93.73}, "sites": [["Ag", "2a", 0, 0, 0], ["Co", "2c", 0, 0, 0.5], ["S", "4i", 0.3493, 0, 0.2681], ["O", "4i", 0.2409, 0, 0.428], ["O", "4i", 0.2592, 0, 0.0747], ["O", "8j", 0.0423, 0.2704, 0.7205]], "relaxed_in": "r²SCAN+U (U = 2.3 eV on Co)", "starting_structure": "a calculated one, made by putting other elements into a structure from the Materials Project or the Crystallography Open Database and relaxing it with the learned potential PET-OMat"}, "values": {"band_gap_eV": 0.86, "gap_type": "indirect", "least_direct_gap_eV": 1.15, "sizes_of_the_largest_moments_within_atomic_spheres_μB": {"Co": 2.66, "Ag": 0.52}}, "ground_state": {"method": "r²SCAN+U", "program": "dft", "energy_above_hull_meV_per_atom": 5, "band_gap_eV": 0.0, "magnetic_order": "antiferromagnetic", "kind_of_order_is_decided_in_this_method": false}, "notes_on_the_results": {"notes": ["The structure was relaxed as a metal's, since r²SCAN+U leaves it no gap.", "The remaining notes are on the crystal's structure and ground state.", "The magnetic order is undecided, since the lowest states are too close to rank with confidence.", "The crystal comes out as a metal with its U, which suits insulators: a U favours moments, and an order of charges or orbitals that would open a gap can be missed."]}, "run_times": {"this_property": ["HSE06 single point with band energies, 2 runs (24 atoms, 54 k-points, spin-polarised): 2.0 min (bands at 6 k-points) and 2.4 min (bands at 7 k-points) on 16 vCPUs (AMD EPYC).", "PBEsol+U single point, 2 runs (24 atoms, 12 k-points, spin-polarised): 14 to 18 s each on 4 vCPUs (AMD EPYC).", "PBEsol+U search for the lowest filling of the orbitals (24 atoms, 12 k-points, spin-polarised, light settings): 1.8 min on 4 vCPUs (AMD EPYC).", "HSE06 single point with band energies (24 atoms, 54 k-points, bands at 6 k-points, spin-polarised): 15 min on 16 vCPUs (AMD EPYC).", "Together these used 5.3 vCPU-hours."]}}